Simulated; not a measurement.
{"formula": "SnS", "space_group": "Fm-3m", "property": "Seebeck coefficient against doping and temperature", "of": {"carriers": "electrons"}, "method": {"name": "Boltzmann equation at a constant relaxation time, on HSE06's bands with spin–orbit coupling, as our own script fitted them to its levels and r²SCAN's", "program": "The DFT code and BoltzTraP2 26.3.1", "known_error": "In our tests on 16 doped crystals with gaps under 1 eV in r²SCAN, it missed 66 measured coefficients by 20 μV/K in the median, and nine in ten by under 70."}, "notes": ["BoltzTraP2 interpolated the bands from 248 k-points that symmetry leaves distinct, and misses further points near the edges by about 1 meV.", "Each mass is that of one parabolic band with as many electrons and the same conductivity or Seebeck coefficient. Those are of the electrons alone, and count the undoped crystal's own among them.", "While one sign of carrier conducts, the coefficient depends on how the relaxation time changes with energy, and not on its length. The second set of values has scattering in proportion to the density of states, which in doped crystals missed measurements by more, nearly always falling short, and sometimes had the wrong sign.", "Doping only moves the Fermi level in the static crystal's bands, which is crude at 10²¹ per cm³. Phonon drag and polarons are left out, and whether the crystal can be so doped or so heated isn't calculated.", "The remaining notes are on the crystal's structure and ground state.", "The ground state's two gaps alone don't show whether spin–orbit coupling has inverted the bands."], "caution": "Some of these results are doubtful; see the notes after them.", "structure": {"cell": {"a": 5.811}, "sites": [["Sn", "4a", 0, 0, 0], ["S", "4b", 0.5, 0.5, 0.5]], "relaxed_in": "r²SCAN", "starting_structure": "a calculated one from the Materials Project"}, "values": {"net_doping_per_cm3": [1e+18, 1e+19, 1e+20, 1e+21], "seebeck_coefficient_microvolt_per_K": {"300 K": [-155, -230, -73, -24], "600 K": [-33, -102, -133, -49], "900 K": [-16, -41, -142, -75]}, "seebeck_coefficient_with_scattering_by_density_of_states_microvolt_per_K": {"300 K": [-122, -200, -38, -5], "600 K": [11, -48, -83, -11], "900 K": [27, 10, -73, -20]}, "conductivity_over_relaxation_time_1e18_per_ohm_m_s": {"300 K": [0.8, 3.1, 22, 110], "600 K": [5.1, 5.6, 19, 110], "900 K": [11, 11, 19, 100]}, "undoped_seebeck_coefficient_microvolt_per_K": {"300 K": -47, "600 K": -25, "900 K": -13}, "undoped_seebeck_coefficient_with_scattering_by_density_of_states_microvolt_per_K": {"300 K": -19, "600 K": 18, "900 K": 29}, "undoped_conductivity_over_relaxation_time_1e18_per_ohm_m_s": {"300 K": 0.72, "600 K": 5.1, "900 K": 11}, "undoped_carriers_of_each_sign_per_cm3": {"300 K": 1.3e+18, "600 K": 1.2e+19, "900 K": 3.1e+19}, "fermi_level_above_the_conduction_band_bottom_eV": {"300 K": [-0.06, -0.02, 0.09, 0.39], "600 K": [-0.08, -0.06, 0.06, 0.38], "900 K": [-0.09, -0.07, 0.03, 0.37]}, "conductivity_mass_in_electron_masses": {"300 K": [0.091, 0.094, 0.13, 0.26], "600 K": [0.12, 0.12, 0.15, 0.27], "900 K": [0.16, 0.16, 0.17, 0.27]}, "seebeck_mass_in_electron_masses": {"300 K": [0.64, 0.63, 0.54, 0.81], "600 K": [0.6, 0.59, 0.59, 0.83], "900 K": [0.62, 0.62, 0.64, 0.87]}, "highest_power_factor_over_relaxation_time_1e10_W_per_m_K2_s": {"300 K": 19, "600 K": 34, "900 K": 58}, "doping_at_that_power_factor_per_cm3": {"300 K": 2e+19, "600 K": 1e+20, "900 K": 1e+21}, "seebeck_coefficient_at_that_power_factor_microvolt_per_K": {"300 K": -166, "600 K": -131, "900 K": -75}, "with_a_coefficient_of_at_least_100_microvolt_per_K": {"highest_power_factor_over_relaxation_time_1e10_W_per_m_K2_s": {"900 K": 57}, "doping_at_that_power_factor_per_cm3": {"900 K": 4e+20}, "seebeck_coefficient_at_that_power_factor_microvolt_per_K": {"900 K": -102}}, "gap_of_these_bands_eV": 0.15}, "ground_state": {"method": "r²SCAN", "program": "dft", "energy_above_hull_meV_per_atom": 96, "magnetic_order": "none"}, "notes_on_the_results": {"notes": ["The bands are r²SCAN's, corrected by a fit to HSE06's own levels at 58 k-points. Near the edges the fit misses a point that is left out of it by about 2 meV, on average.", "The bands have a gap of 0.15 eV, against a gap of 0.16 eV in r²SCAN with spin–orbit coupling. A narrow gap or an overlap can change much with the method, and these results with it.", "Within 0.3 eV of their bottom, the conduction bands have minima at a point near k = (0.52, 0.52, 0.43) (4 valleys). Here k is in the reciprocal axes of the conventional cell. Valleys with a barrier of under 15 meV between them count as one.", "If the real crystal has a gap, even HSE06 may leave it too narrow or closed, since the structure was relaxed without one, which can move the bonds that set it.", "The undoped crystal's own electrons and holes change the coefficient by 10 μV/K or more up to 10¹⁹ per cm³ at 300 K, up to 10¹⁹ at 600 K and up to 10²⁰ at 900 K, and the second set's often at heavier doping and lower temperature too. Those values hang on the gap, and on giving electrons and holes the same relaxation time.", "The undoped values hang on the gap, and the coefficient above all on the assumption that electrons and holes have the same relaxation time. At 600 and 900 K the two sets disagree even in its sign, so the bands alone don't settle it.", "The highest power factor is sought among the dopings of 10¹⁷ to 10²¹ per cm³ that give the coefficient the carriers' own sign, and leave the Fermi level within 0.5 eV of the gap. At 900 K it is still rising at one of those limits. At 900 K its coefficient is under 100 μV/K in size, so the carriers' own conduction of heat would leave a poor thermoelectric.", "The remaining notes are on the crystal's structure and ground state.", "The crystal lies 96 meV per atom above another structure of this formula, a measured one (COD 8104281) in space group Pnma.", "The ground state's bands, in r²SCAN, touch or overlap only slightly, and that functional can close a real gap."]}, "run_times": {"this_property": ["r²SCAN+SOC single point with band energies, 6 runs (2 atoms, 7×7×7 k-mesh): from 5 s (bands at 10 k-points) to 10 s (bands at 88 k-points) on 4 vCPUs (AMD EPYC), summing to 44 s.", "Gaussian-process model of a hybrid's correction to the bands, 3 runs: 1 to 2 s each on 4 vCPUs (AMD EPYC), summing to 5 s.", "HSE06+SOC single point with band energies, 2 runs (2 atoms, 5×5×5 k-mesh, light settings): 14 s (bands at 20 k-points) and 17 s (bands at 28 k-points) on 16 vCPUs (AMD EPYC).", "BoltzTraP2, band interpolation and Boltzmann transport (2 atoms, 3 bands, 248 irreducible k-points): 19 s on 4 vCPUs (AMD EPYC).", "BoltzTraP2, band interpolation and search for valleys (2 atoms, 3 bands, 248 irreducible k-points): 20 s on 4 vCPUs (AMD EPYC).", "Together these used 14 vCPU-minutes."]}}